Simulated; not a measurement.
{"formula": "LaSi3N5", "space_group": "P2_12_12_1", "property": "spin–orbit splittings at the band edges", "method": {"name": "r²SCAN with spin–orbit coupling", "program": "dft", "known_error": "In our tests on 11 semiconductors with no atom heavier than tellurium, r²SCAN's split-off energies were typically 5% under the measured ones (in Carrier and Wei, arXiv:cond-mat/0403409), while its gaps are usually too narrow, and its spin splittings have had only one test against measurement (Sakano et al., arXiv:1205.3005)."}, "notes": ["The bands, and so the gap, were made self-consistent with spin–orbit coupling, with no atom moved.", "Coordinates of k are in the reciprocal axes of the conventional cell.", "The remaining notes are on the crystal's structure and ground state.", "The gap in r²SCAN is typically 20 to 30% too narrow, by our tests."], "structure": {"cell": {"a": 4.814, "b": 7.849, "c": 11.309}, "sites": [["La", "4a", 0.0033, 0.0592, 0.1686], ["Si", "4a", 0.0092, 0.1624, 0.8404], ["Si", "4a", 0.0195, 0.2936, 0.5834], ["Si", "4a", 0.0184, 0.4675, 0.0414], ["N", "4a", 0.0388, 0.3421, 0.9218], ["N", "4a", 0.1578, 0.2071, 0.7068], ["N", "4a", 0.1674, 0.3896, 0.1667], ["N", "4a", 0.1793, 0.9826, 0.9082], ["N", "4a", 0.1962, 0.6517, 0.9925]], "relaxed_in": "r²SCAN", "starting_structure": "a calculated one from the Materials Project"}, "values": {"r²SCAN_gap_without_the_coupling_eV": 3.7, "r²SCAN_gap_with_the_coupling_eV": 3.7, "valence_top_at": "near k = (0, 0, 0.01)", "conduction_bottom_at": "near k = (0, 0.49, 0)", "valence_spin_splitting_meV": 0, "valence_spin_splitting_coefficient_α_eV_Å": "under 0.05", "conduction_spin_splitting_meV": 0}, "measured": ["Measured: optical gap 4.5 eV (as the onset of absorption, at an unstated temperature, by diffuse reflectance)."], "ground_state": {"method": "r²SCAN", "program": "dft", "energy_above_hull_meV_per_atom": 0, "magnetic_order": "none"}, "notes_on_the_results": {"notes": ["Without the coupling, neither edge is a threefold level that lies clear of the other bands, so no split-off energy is given.", "Spins at the valence edge: the band's two branches lie within 1 meV of each other. Near Γ they have no splitting that is linear in k, or one with a coefficient under 0.05 eV Å.", "Spins at the conduction edge: the band's two branches lie within 1 meV of each other. At the zone-boundary point k = (0, 0.5, 0) the level is fourfold, or nearly, so no one Rashba coefficient describes it."]}, "run_times": {"this_property": ["r²SCAN+SOC single point with band energies (36 atoms, 24 k-points, with a search for the band edges): 16 min on 16 vCPUs (AMD EPYC)."]}}